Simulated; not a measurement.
{"formula": "In3GaP4", "space_group": "P-43m", "property": "Bader charges", "method": {"name": "r²SCAN, with Bader's analysis of the density", "program": "our DFT code", "known_error": "In our tests on over 100 crystals, our DFT code's and VASP's mean charges of an element differed by 0.01 e in the median, and by about 0.3 e at most, in perchlorates, where our DFT code's match a calculation with all the electrons."}, "notes": ["A Bader charge is not an oxidation state: in a salt it's usually smaller, and in an alloy it also counts how the atoms share the space.", "Our own script averages the atoms' charges, and gives any maximum of the density on a bond between two like atoms of a non-metal or metalloid to those atoms.", "The remaining notes are on the crystal's structure and ground state.", "The gap in r²SCAN is typically 20 to 30% too narrow, by our tests."], "structure": {"cell": {"a": 5.793}, "sites": [["In", "3c", 0, 0.5, 0.5], ["Ga", "1a", 0, 0, 0], ["P", "4e", 0.2388, 0.2388, 0.2388]], "relaxed_in": "r²SCAN", "starting_structure": "a calculated one from the Alexandria database"}, "values": {"mean_charges_e": {"In": 0.96, "Ga": 0.93, "P": -0.95}, "mean_basin_volumes_Å3": {"In": 21.3, "Ga": 15.5, "P": 28.8}}, "ground_state": {"method": "r²SCAN", "program": "our DFT code", "energy_above_hull_meV_per_atom": 19, "magnetic_order": "none"}, "run_times": {"this_property": ["Our DFT code, r²SCAN single point with Bader charges (8 atoms, 256 k-points): 12 s on 4 vCPUs (Intel Xeon)."]}}